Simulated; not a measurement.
{"formula": "ZrAgB", "space_group": "R3m", "property": "plasma frequency and Fermi velocity", "method": {"name": "r²SCAN", "program": "The DFT code and BoltzTraP2 26.3.1", "known_error": "In our tests on 28 metals, its plasma frequencies missed the measured ones by 13% in the median and were mostly too high, most of all in the magnets Fe and FeSn, at 1.7 and 2.6 times the measured."}, "notes": ["BoltzTraP2 interpolated the bands from 1909 irreducible k-points. The sums over the Fermi surface are at 300 K, without spin–orbit coupling. The plasma frequency is Drude's, unscreened. All electrons are taken to have one mean free path λ, which isn't calculated. Correlations that make electrons heavier are left out."], "structure": {"cell": {"a": 3.18, "c": 31.142}, "sites": [["Zr", "3a", 0, 0, 0], ["Zr", "3a", 0, 0, 0.1096], ["Ag", "3a", 0, 0, 0.2571], ["Ag", "3a", 0, 0, 0.5196], ["B", "3a", 0, 0, 0.3881], ["B", "3a", 0, 0, 0.7214]], "relaxed_in": "r²SCAN", "starting_structure": "a calculated one from the Alexandria database"}, "values": {"plasma_frequency_eV": 2.38, "rms_fermi_velocity_1e5_m_per_s": 3.03, "resistivity_times_mean_free_path_1e-16_ohm_m2": 29.3, "lowest_plasma_frequency_eV": 1.51, "highest_plasma_frequency_eV": 2.71, "resistivity_times_mean_free_path_along_best_axis_1e-16_ohm_m2": 23.3, "resistivity_times_mean_free_path_along_worst_axis_1e-16_ohm_m2": 59.9}, "ground_state": {"method": "r²SCAN", "program": "dft", "energy_above_hull_meV_per_atom": 83, "magnetic_order": "none"}, "notes_on_the_results": {"notes": ["The plasma frequency is 2.71 eV in the ab plane and 1.51 along c, with a root mean square of 2.38. On their own k-mesh, these sums have 0.36 states per eV and atom at the Fermi level.", "The resistivity times λ is 23.3 × 10⁻¹⁶ Ω m² in the ab plane and 59.9 along c, with a harmonic mean of 29.3."]}, "run_times": {"this_property": ["r²SCAN single point with band energies, 5 runs (6 atoms, 432 k-points): from 14 s (bands at 111 k-points) to 42 s (bands at 320 k-points) on 4 vCPUs (Intel Xeon), summing to 2.5 min.", "r²SCAN single point with band energies, 2 runs (6 atoms, 432 k-points): 11 s (bands at 625 k-points) and 22 s (bands at 1,909 k-points) on 16 vCPUs (Intel Xeon).", "BoltzTraP2, band interpolation and Boltzmann transport, 4 runs (6 atoms, 4 bands): from 7 s (625 irreducible k-points) to 25 s (1,909 irreducible k-points) on 4 vCPUs (AMD EPYC), summing to 49 s.", "Together these used 22 vCPU-minutes."]}}